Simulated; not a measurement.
{"what": "Modifying a surface, as before an etch: OH replaced by F, on a rearranged form of hydroxylated β-Ga₂O₃(010), with terminal OH and bridging OH", "coverage": "1 exchange in the cell, which is 0.7 per nm², or 1/2 for each (1×1) cell of the unreconstructed face", "series": "The coverage changes, through 1, 3, 7 and 10 in the cell.", "method": "Plane-wave PAW DFT in our DFT code, with a smooth cutoff centred on 570 eV, a Γ-centred 2×2 mesh, a dipole correction, and Gaussian smearing of 0.02 eV, extrapolated to zero. Slabs and gases were relaxed in r²SCAN+rVV10. RPBE, rev-vdW-DF2 and HSE06 are single points on the r²SCAN+rVV10 structures and lattice, and of those only rev-vdW-DF2 has dispersion. The cell keeps the untreated lattice, so a modified layer can be strained. Energies have no zero-point, thermal or spin–orbit terms, and none is a barrier. Each slab's energy had a search for lower electronic states, spin-polarised ones included (a lighter one in HSE06). Each gas is the lowest of a few shapes, in each functional's own lowest spin, which needn't be the measured ground state.", "starting_surface": "Ga₄₈H₃₂O₈₈, over 137.4 Å². The slab was cut from the bulk crystal, with 6 planes, of which the lowest 2 are held. Water was split on it, at places that were sought with the learned potential PET-MAD and ranked in r²SCAN+rVV10. Its back has the same ending, which is held too. All that, and any count in its name, describes the surface as it was first made. A further search with nothing added, on learned potentials and then in DFT, found a rearranged form, which is the start here. Its energy against the first, in eV a cell, is -0.88 in r²SCAN+rVV10, +0.19 in RPBE and -0.45 in rev-vdW-DF2. Back bonds broken: 10 Ga–O. New ones: 11 Ga–O. It has 6 fewer OH and 3 more H₂O. Atoms other than H, N, O, S and halogens that lie over 1.2 Å from the first places that they best match: 7 Ga (up to 1.9 Å). A real surface needn't have this form.", "search": "Basin hopping with short anneals, on the learned potentials PET-MAD-XS and PET-MAD-S (1.6), which have no spin, tried 4,913 structures, with the added atoms on the surface, in its bonds and beneath it. The lowest from a search that began on the surface as it was first made was a start and a candidate too. The lowest structures at a neighbouring coverage (after a further search) and with other added elements were also tried here, first on a learned potential. The surface's own atoms could move, but none was added or lost beyond the exchange, which fixes only the net composition. A structure didn't count if a molecule had come off (but for a hydride that hydrogen bonds hold), if two like added atoms had bonded, if one lay among the held atoms, or if it stood over 6 Å above the starting top. DFT calculated 17 of them and relaxed 16, with PET-MAD-S choosing the optimiser's steps. The lowest in this cell needn't be the real surface's form, nor one that it can reach.", "known_errors": "This surface's values haven't been checked against measurements. On elemental metals, r²SCAN+rVV10 overbound 14 measured adatoms by a mean 12% of their bonds (0.41 eV), and RPBE erred by 5%. Against nine measured enthalpies of reactions among main-group gases, the bare electronic energies were off by a mean 2% (0.16 eV) in r²SCAN+rVV10, 8% in RPBE, 5% in rev-vdW-DF2 and 2% in HSE06. Against four of tungsten's fluorides, which also lack spin–orbit coupling, r²SCAN+rVV10 overbound by a mean 7% (0.9 eV). Removal energies haven't been checked against measurements, and aren't etch rates. They can jump by several eV between coverages, with how well the hole heals. Of about 1,600 whose remaining atoms another calculation also reached, a fifth were over 10% lower with the rest in its lowest known form. RPBE's removal energies can be far below the others'. In one test each on Si, TiN and HfO₂, relaxing the slabs in RPBE at its own volume raised them by 1, 5 and 19% (up to 0.65 eV), which closed under a fifth of that difference. A second search, twice as hard and from another seed, ended over 0.05 eV a cell above or below the first in 3 of 78 plain overlayers, and in 33 of 76 rebuilt layers. Those 33 differed by a median 3% of the mean reaction energy (0.04 eV), and four by over 10%. On the same structures and one k-point, VASP differed from our DFT code by a mean 0.7% in both 173 reaction energies (0.01 eV) and 100 removal energies (0.03 eV).", "lowest_structure_in_r²SCAN+rVV10": "The added atoms lie on the surface, and break none of its back bonds.", "reaction_energies_eV (negative is downhill)": [{"reaction": "OH(surface) + HF(g) → F(surface) + H₂O(g)", "mean_from_the_starting_surface": {"r²SCAN+rVV10": -0.47, "RPBE": -0.6, "rev-vdW-DF2": -0.43, "HSE06": -0.54}, "methods_on_its_sign": "they agree"}, {"reaction": "OH(surface) + 1/2 F₂(g) → F(surface) + 1/2 O₂(g) + 1/2 H₂(g)", "mean_from_the_starting_surface": {"r²SCAN+rVV10": -0.8, "RPBE": -0.94, "rev-vdW-DF2": -0.72, "HSE06": -0.83}, "methods_on_its_sign": "they agree"}], "the_modified_layer": {"about": "All in r²SCAN+rVV10, as means over each group. For the surface's own atoms, two numbers are the values before and after the modification. Bonds are judged by distance. A back bond joins two of the starting surface's atoms, other than H and terminal groups, and counts as broken once it's 25% longer or another atom has gone into it. ICOHP (more negative for a stronger covalent bond, and not a bond energy) and the bond order ICOBI come from our DFT code's own, still provisional projection, and compare only between bonds of the same elements. Bader's charges are left out where their basins are in doubt. Löwdin's depend on the projection, and show only trends.", "added_atoms": [{"atoms": "1 F, bonded to 2 Ga", "height_over_those_Å": 0.63, "Bader_charge_e": -0.8, "Löwdin_charge_e": -0.47, "F–Ga": {"length_Å": 1.989, "ICOHP_eV": -3.85, "ICOBI": 0.32}}], "lowest_and_highest_added_atom_over_the_starting_top_Å": [-2.23, -2.23], "mean_distance_to_the_nearest_like_added_atom_Å": {"F": 11.59}, "the_surface's_atoms": [{"atoms": "2 Ga, bonded to 1 F of the added atoms", "rise_Å": -0.03, "Bader_charge_e": [2.02, 2.05], "change_of_Löwdin_charge_e": 0.03, "back_bonds_an_atom": {"before": 6.0, "kept": 5.0, "lost_in_the_exchange": 1.0}, "kept_back_bonds": {"to": "O", "length_Å": [1.974, 1.956], "ICOHP_eV": [-4.46, -4.64], "ICOBI": [0.431, 0.448]}}], "broken_back_bonds_in_the_cell": 0}, "levels_eV": {"about": "The edges are the highest filled and lowest empty levels on the mesh, from the vacuum over the top face. The whole slab's are often states of its untreated back, so the upper half's take only levels with a third or more of their weight above about the starting slab's middle, and can jump by 1 eV or more as a level crosses that share. They are a thin slab's, which may be surface states, and aren't the bulk's ionisation energy or electron affinity.", "edges": {"r²SCAN+rVV10": {"before": {"whole_slab": [-6.31, -2.84], "upper_half": [-6.39, -2.84]}, "after": {"whole_slab": [-6.3, -2.83], "upper_half": [-6.34, -2.83]}}, "HSE06": {"before": {"whole_slab": [-7.13, -2.46], "upper_half": [-7.17, -2.46]}, "after": {"whole_slab": [-7.12, -2.45], "upper_half": [-7.17, -2.45]}}}, "rise_of_the_vacuum_level_over_the_held_atoms'_potential": {"r²SCAN+rVV10": 0.0, "RPBE": 0.0, "rev-vdW-DF2": 0.0, "HSE06": 0.0}}, "other_structures": {"others_that_r²SCAN+rVV10_relaxed_to_within_0.01_to_0.2_eV_a_cell": 3, "some_with_other_sites_or_bonds (which needn't be the next lowest)": [{"r²SCAN+rVV10_energy_above_this_one_eV_a_cell": 0.14, "added_atoms": "1 F bonded to 1 Ga. Broken bonds of the surface's own: 0."}, {"r²SCAN+rVV10_energy_above_this_one_eV_a_cell": 0.24, "added_atoms": "1 F bonded to 1 Ga. Broken bonds of the surface's own: 2. New ones: 1."}]}, "structure": {"about": "Relaxed in r²SCAN+rVV10, in Cartesian Å, and without its 86 deepest atoms.", "cell": [[11.595, 0.0, 0.0], [-2.913, 11.854, 0.0], [0.0, 0.0, 31.0]], "added": ["F 8.61 9.93 11.54"], "others": ["H 10.02 4.02 13.77", "H 1.47 0.55 13.55", "H 7.24 0.77 13.50", "H 7.23 11.10 13.49", "H 1.43 11.00 13.46", "O 4.33 11.79 13.02", "O 10.16 0.08 13.00", "O 1.40 11.84 12.99", "O -1.51 11.63 12.97", "O -1.54 8.06 12.94", "O 4.16 4.17 12.91", "O 4.59 7.65 12.90", "H -1.96 8.94 12.86", "O 10.10 4.30 12.86", "H 3.73 7.16 12.81", "H 5.01 4.69 12.76", "H 9.34 7.38 12.65", "H 3.50 4.85 12.57", "H 5.23 6.95 12.51", "H -0.49 5.57 12.33", "H 8.97 5.50 12.09", "H 1.80 6.03 12.09", "H 6.89 5.92 12.03", "O 2.75 6.15 11.90", "O 8.52 6.34 11.87", "O 5.94 5.72 11.87", "Ga 5.79 0.00 11.73", "Ga 8.69 0.02 11.71", "Ga 11.58 0.07 11.69", "O 0.06 6.10 11.69", "Ga -0.05 11.72 11.69", "Ga 10.04 2.95 11.58", "O 5.79 1.93 11.57", "O 2.74 1.82 11.57", "O 8.57 1.91 11.57", "O 5.95 9.98 11.57", "O 0.00 1.97 11.56", "O 2.92 9.91 11.55", "O 0.20 9.80 11.52", "Ga 4.21 2.83 11.51", "Ga 4.47 8.99 11.51", "Ga -0.29 8.04 11.41", "O -1.48 11.85 10.30", "O 7.25 0.06 10.28", "O 7.23 11.80 10.28", "O 1.42 11.79 10.28", "Ga 1.38 2.09 10.22", "Ga 7.18 2.10 10.22", "Ga 2.81 6.84 10.17", "Ga 1.57 9.82 10.15", "Ga 5.89 4.98 10.14", "Ga 7.24 9.81 10.13", "O 1.25 7.88 10.11", "Ga 8.59 6.96 10.11", "O 10.11 4.07 10.11", "O 4.31 4.02 10.09", "Ga 0.09 5.00 10.08", "O 4.34 7.84 10.07", "O 1.59 3.99 10.07", "O 7.39 3.97 10.03", "O 7.07 7.94 10.01", "O -1.41 7.87 9.97", "Ga 4.35 1.02 8.75", "Ga 10.15 1.04 8.75", "Ga -1.47 10.80 8.75", "Ga 4.32 10.88 8.72", "O 0.16 1.92 8.71", "O 5.94 1.91 8.70", "O 8.52 9.94 8.69", "O 2.79 2.05 8.69", "O 8.60 2.06 8.67", "O 2.76 9.93 8.66", "O 5.86 9.82 8.65", "O 0.11 9.79 8.63", "Ga 8.76 4.06 8.63", "Ga 2.98 4.04 8.62", "Ga 5.68 7.81 8.61", "O 2.85 5.95 8.59", "O 5.79 5.92 8.59", "O 8.65 5.97 8.58"]}, "run_times": ["r²SCAN+rVV10 relaxation of the starting surface in our DFT code, with other functionals' single points, 2 runs (168 atoms): 1,103 to 1,606 s each on 16 vCPUs (AMD EPYC, Intel Xeon Platinum 8488C).", "r²SCAN+rVV10 relaxations of a gas in our DFT code, with other functionals' single points, 5 runs (2 to 3 atoms): 29 to 1,851 s each on 8 vCPUs (AMD EPYC).", "r²SCAN+rVV10 relaxations with the treatment undone, in our DFT code (168 atoms): 658 s on 16 vCPUs (Intel Xeon 6975P-C).", "HSE06 single points in our DFT code, from r²SCAN+rVV10's states, 2 runs (167 to 168 atoms): 64 to 65 s each on one H100.", "basin hopping on the learned potentials PET-MAD-XS and PET-MAD-S (1.6), 3 runs (167 atoms): 2,669 to 4,905 s each on 16 vCPUs (AMD EPYC).", "r²SCAN+rVV10 relaxations of a coverage's candidates in our DFT code, with other functionals' single points (167 atoms): 5,856 s on 16 vCPUs (AMD EPYC 9755).", "relaxations with a learned potential, and not DFT, 3 runs (167 atoms): 2 s each on one shared H100.", "a look for atoms to remove, on the learned potential PET-MAD-S (1.6): 1 s on 16 vCPUs (AMD EPYC 9755)."]}